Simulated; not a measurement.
{"formula": "Cu4AgZn5", "space_group": "P4/mmm", "property": "optical response and colour of a metal", "method": {"name": "r²SCAN", "program": "dft", "known_error": "In our tests on 21 metals, its reflectance near 633 nm missed the measured one by 4 percentage points in the median, but by 19 to 28 in copper, TiN and AuAl₂, and in an earlier test by 38 in VN."}, "notes": ["The spectrum is that of independent particles, without local fields or spin–orbit coupling. The free electrons' damping isn't calculated, but taken as 0.1 eV. The transitions between bands are smeared by 0.1 eV, and their lifetimes, which would smooth peaks and dips, are left out.", "A reflectance is a flat surface's at normal incidence, and the colour is that of its mirror reflection in daylight. They and ε are means over polarisations. The film is free-standing and has that mean ε, and the sunlight is AM1.5G. The sphere is far smaller than the wavelength, and a value for a range is a mean over photon energy. The dip is the lowest clear local minimum from 390 to 750 nm, and its place is only rough.", "r²SCAN puts the filled d bands of Cu too high, so any transitions from them begin too low, in a true metal by some tenths of an eV.", "The lowest plasmon is taken as the first energy at which ε₁ rises through zero with an ε₂ under 2, or under 5 if that zero is sharp. The strongest peak of energy loss can lie far higher. Over 8 eV ε₁ often grazes zero, so the plasmon can be many eV wide, and another zero could have counted. Its energy hasn't been tested against measurement."], "structure": {"cell": {"a": 2.934, "c": 15.166}, "sites": [["Cu", "2g", 0, 0, 0.214], ["Cu", "2g", 0, 0, 0.4045], ["Ag", "1a", 0, 0, 0], ["Zn", "1d", 0.5, 0.5, 0.5], ["Zn", "2h", 0.5, 0.5, 0.1191], ["Zn", "2h", 0.5, 0.5, 0.3088]], "relaxed_in": "r²SCAN", "starting_structure": "a calculated one from the Alexandria database"}, "values": {"unscreened_plasma_energy_of_free_electrons_eV": 9.06, "least_unscreened_plasma_energy_over_polarisations_eV": 8.29, "polarisation_of_plasmon_and_onset": "across c", "lowest_plasmon_eV": 12.7, "interband_onset_eV": null, "reflectance_percent": {"450 nm": 44, "550 nm": 78, "633 nm": 95, "650 nm": 96}, "permittivity_at_633_nm": {"ε1": -15, "ε2": 1.5}, "dip_in_reflectance": {"wavelength_nm": 500, "reflectance_percent": 34}, "interband_ε2": {"0.5 eV": 52, "0.75 eV": 14, "1 eV": 4.5, "1.25 eV": 2.0, "1.5 eV": 1.1, "2 eV": 0.39, "3 eV": 12, "5 eV": 4.6}, "plasmonic_quality_−ε1/ε2_at_633_nm": 9.9, "colour_CIELAB": {"L*": 88, "a*": 16, "b*": 29, "C*": 33}, "sunlight_absorbed_by_an_opaque_piece_percent": 17, "daylight_through_a_10_nm_film_percent": 65, "width_of_hyperbolic_range_eV": 0.0, "absorption_of_a_small_sphere_in_water_um2_per_um3": {"400 to 700 nm": 26, "700 to 1350 nm": 0.48}, "mean_interband_ε2_from_800_to_2500_nm": 10}, "ground_state": {"method": "r²SCAN", "program": "dft", "energy_above_hull_meV_per_atom": 14, "magnetic_order": "none"}, "notes_on_the_results": {"notes": ["The free electrons' plasma energy is 9.06 eV (9.4 across c and 8.3 along c). The plasmon is given for light polarised across c, where the crystal conducts best. That polarisation's ε₁ first rises through zero at 2.47 eV, but with an ε₂ of 5.0 that is too damped to count as a plasmon. The lowest zero that is sharp, or has little loss, is the plasmon at 12.70 eV.", "Up to 8 eV, the mean ε₂ of the transitions between bands has a local peak of 12 at 3.1 eV. For light polarised across c, the ε₂ of the transitions between bands is already over 1 at 0.3 eV, the lowest energy that is looked at, so no onset is given. But it falls under 1 higher up. Counting only energies below 5 eV, it stays there longest from 1.19 eV, and that stretch ends at 2.27 eV. A clear window, in which it stays under 1 just above the plasmon, is looked for only where the plasmon lies under 5 eV.", "Between 0.5 and 5 eV, a small sphere of it in water absorbs with its most prominent peak at 2.31 eV, where its cross-section for each volume is 96 μm² per μm³ and ε is −3.9 + 2.2i for the polarisation that absorbs most. The sphere's plasmon needs ε₁ near −3.5 and a small ε₂.", "From 2.48 eV to 2.83 eV, ε₁ is negative for one polarisation and positive for another. But to count as hyperbolic it has to be larger in size than ε₂ in both, and no such range is 0.05 eV wide. Within that stretch it comes nearest at 2.70 eV, where ε is 1.0 + 10i across c and −1.0 + 11i along c."]}, "run_times": {"this_property": ["r²SCAN single point with independent-particle optics (10 atoms, 484 k-points, 242-point k-mesh for the optics, 122 bands, k·p interpolation between the k-points): 86 s on 4 vCPUs (AMD EPYC)."]}}